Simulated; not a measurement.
{"formula": "AuCrS2", "space_group": "R3m", "property": "magnetocrystalline anisotropy and orbital moments", "method": {"name": "r²SCAN with spin–orbit coupling, in the projected form, by second variation", "program": "dft", "known_error": "On insulators with first-row d³ or high-spin d⁵ ions in our tests, it missed the measured anisotropy by up to 0.35 meV per magnetic atom. On eight of those in the DFT code, second variation missed by up to 0.13 meV, which was half of that crystal's measured value, and gave the wrong sign for one with a tiny anisotropy. r²SCAN has no unique form for spins that can tilt. On 60 random magnets with small cells, in the DFT code but with older PAW data and coarser k-meshes, the spin–orbit part in its multicollinear form, which we trust less, differed from the projected form's by a median of 21%, and had the other sign for 6. In the projected form, second variation came within 10% of self-consistent runs for 56 of the 58 of those that had both."}, "notes": ["With so heavy an element, second variation can be a third off a self-consistent result.", "The anisotropy is for 0 K, and includes the dipolar energy. We haven't tested the orbital moments against measurements.", "An element's sites are numbered as they come in the structure.", "The remaining notes are on the crystal's structure and ground state.", "A real form can lie above another if it is made at high pressure or temperature. DFT can also misrank two forms, as r²SCAN puts rutile above anatase, and hcp Co above bcc.", "With spin–orbit coupling a gap in r²SCAN is usually too narrow, so it needn't be nearer the real one than the gap without.", "r²SCAN can choose the wrong magnetic order, or give one to a crystal that really has none."], "caution": "Some of these results are doubtful; see the notes after them.", "values": {"anisotropy_constant_MJ_per_m3": -0.76, "anisotropy_energy_meV_per_magnetic_atom": -0.35, "easy_plane_at_right_angles_to": "c", "direction_is_clear_of_the_known_error": false, "orbital_moments_μB": {"spins along c": {"Au": -0.003, "Cr": -0.017, "S1": -0.002}, "spins along a": {"Au": 0.006, "Cr": -0.029, "S1": -0.001}}}, "structure": {"cell": {"a": 3.523, "c": 20.224}, "sites": [["Au", "3a", 0, 0, 0], ["Cr", "3a", 0, 0, 0.1577], ["S", "3a", 0, 0, 0.4248], ["S", "3a", 0, 0, 0.886]], "relaxed_in": "r²SCAN", "starting_structure": "a guess, made by putting other elements into another crystal's structure, and relaxing or resizing it with learned potentials"}, "ground_state": {"method": "r²SCAN", "program": "dft", "energy_above_hull_meV_per_atom": 176, "magnetic_order": "antiferromagnetic"}, "notes_on_the_results": {"notes": ["In the calculated order, spins are parallel out to 6.10 Å, and opposed in half of the Cr–Cr pairs at 7.04 Å and in all at 7.87 Å. The real crystal's pattern can be another.", "Spin–orbit coupling is added to the collinear state by second variation. In r²SCAN the spin moments within atomic spheres are Cr ±2.73, S1 ±0.03, S2 ±0.07 μB. Without spin–orbit coupling, and on a rough k-mesh, the gap is about 1.2 eV.", "The spins come out lying in the plane at right angles to c. Along c they cost 0.345 meV per magnetic atom more, so K = −0.76 MJ/m³. In our tests on insulators semilocal functionals have missed by as much as this K, so which direction is easiest is in some doubt.", "In meV per magnetic atom, the energy along a less that along c is made of −0.256 from spin–orbit coupling in second variation and −0.090 from the dipolar fields between the atoms (without a sample's shape). Half the change in each element's spin–orbit energy is Au −0.123, Cr −0.122, S −0.004. That splits what two elements cause together equally between them, and would add up to the first part if second order were exact.", "Orbital moments are means over a site's atoms, projected on orthogonalised (Löwdin) atomic orbitals, in second variation, and positive where parallel to the atom's spin.", "The dipolar part is summed over the spin density of the run without spin–orbit coupling. It leaves out each atom's field on itself, taking an atom to be all the points that lie nearest to it. With touching spheres as the atoms, it would be −0.088 meV per magnetic atom, in place of −0.090.", "In its projected form, r²SCAN sees the spin density only along the direction that is being tested, so a tilt of the spins away from that direction has no exchange field.", "The finest k-mesh has 800 points, with a smearing of 0.05 eV. The directions are compared by their free energies at that smearing. The PAW data and the cutoff, of 528 eV, are the defaults of the DFT code.", "The remaining notes are on the crystal's structure and ground state.", "The crystal lies 176 meV per atom above another structure of this formula, a measured one (COD 1510099) in space group R-3m.", "Without a U, the gap in r²SCAN of a compound with moments on an open d shell can be several times too narrow."]}, "run_times": {"this_property": ["r²SCAN single point (8 atoms, 100 k-points, spin-polarised): 10 s on 4 vCPUs (Intel Xeon).", "NumPy and SciPy, dipolar sum over the spin density: 3 s on 4 vCPUs (Intel Xeon).", "r²SCAN single point with force-theorem magnetic anisotropy, continued from the converged state, 2 runs (8 atoms, 100 k-points, spin-polarised): 24 s and 74 s (800-point k-mesh for the non-self-consistent bands) on 4 vCPUs (Intel Xeon).", "Together these used 7.4 vCPU-minutes."]}}